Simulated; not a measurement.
{"formula": "Gd2MgIrO6", "space_group": "P2_1/c", "property": "orbital make-up of the electronic states", "method": {"name": "r²SCAN, with Löwdin's projections of the states", "program": "our DFT code", "known_error": "In our tests on 61 crystals, our DFT code and VASP agreed within 0.05 eV on a centre and 1 point on a share nine times in ten, but another choice of orbitals often changes a share by 10 to 60% of itself, and typically moves a centre by 0.1 eV, or by 0.3 for an early metal's d and 0.7 for a metal's p."}, "notes": ["Our DFT code projects the states on free atoms' orbitals, made orthogonal by Löwdin's method, and our own script averages over energy, so counts and shares are approximate.", "A shell's centre is the mean energy of the middle 80% of its filled states, over all its element's atoms, and its marks are the means around their 10% and 90% points. Its count includes its share of the bonds, so a formally empty shell has one too.", "What a shell has below the lowest energy that is counted, as in the 2s bands of N, O and F, is left out, so its count can be short.", "r²SCAN puts Gd's filled 4f states about 3 eV too high, and its empty ones too low.", "Energies are from the valence-band top, and states are counted down to −12 eV. A shell may have gaps between its marks, so its centre is a mean and needn't be a level. Weight in a distant band can pull a mark far out, and the centre too.", "The shares of the highest filled and the lowest empty state are means over any states that are degenerate with them. Those within 0.3 eV can differ, since a flatter band nearby can outweigh that state.", "The rest of the states lies in shells that aren't named, such as most elements' outer s, or in no orbital, as between the atoms. Most metals' empty p shells aren't projected on, so their neighbours' counts and shares take in part of that weight.", "The d shell of Gd is wide enough to take in part of the neighbours' states, so its weight in the filled states can be too high.", "These states are calculated without spin–orbit coupling, which would split Gd 4f and Ir 5d, and could mix or swap the make-up of the band edges.", "The remaining notes are on the crystal's structure and ground state.", "The ground state's two gaps alone don't show whether spin–orbit coupling has inverted the bands.", "The magnetic orders were compared without spin–orbit coupling, which is strong on Ir, and can change which is lowest.", "r²SCAN can choose the wrong magnetic order, or give one to a crystal that really has none."], "caution": "The crystal's structure or ground state is in some doubt; see the notes after the results.", "values": {"filled_shells": {"Gd 5d": {"electrons_per_atom": 1.2, "centre_eV": -4.41, "lower_mark_eV": -6.5, "upper_mark_eV": -2.1}, "Gd 4f": {"electrons_per_atom": 7.1, "centre_eV": -3.93, "lower_mark_eV": -4.3, "upper_mark_eV": -3.3}, "Ir 5d": {"electrons_per_atom": 6.7, "centre_eV": -3.59, "lower_mark_eV": -6.6, "upper_mark_eV": -0.3}, "O 2p": {"electrons_per_atom": 5.0, "centre_eV": -3.93, "lower_mark_eV": -6.3, "upper_mark_eV": -1.9}}, "shares_within_0.3_eV_of_the_valence_band_top_percent": {"Ir 5d": 55, "O 2p": 39, "Gd 5d": 3, "Gd 4f": 1, "the rest": 2}, "shares_within_0.3_eV_of_the_conduction_band_bottom_percent": {"Ir 5d": 61, "O 2p": 33, "Gd 5d": 4, "the rest": 2}, "shares_of_the_highest_filled_state_percent": {"Ir 5d": 51, "O 2p": 44, "Gd 5d": 3, "Gd 4f": 1, "the rest": 1}, "shares_of_the_lowest_empty_state_percent": {"Ir 5d": 66, "O 2p": 26, "Gd 5d": 6, "the rest": 2}, "other_spins_edge_below_the_valence_band_top_eV": 0.14, "other_spins_edge_above_the_conduction_band_bottom_eV": 2.73, "top_and_bottom_have_opposite_spins": false}, "structure": {"cell": {"a": 5.354, "b": 5.706, "c": 9.354, "beta": 125.04}, "sites": [["Gd", "4e", 0.2704, 0.0707, 0.7475], ["Mg", "2a", 0, 0, 0], ["Ir", "2d", 0.5, 0, 0.5], ["O", "4e", 0.1426, 0.0354, 0.2529], ["O", "4e", 0.2466, 0.6988, 0.0569], ["O", "4e", 0.3719, 0.2024, 0.0562]], "relaxed_in": "r²SCAN", "starting_structure": "a calculated one from the Materials Project"}, "ground_state": {"method": "r²SCAN", "program": "our DFT code", "energy_above_hull_meV_per_atom": 13, "magnetic_order": "ferrimagnetic", "kind_of_order_is_decided_in_this_method": false}, "notes_on_the_results": {"notes": ["The remaining notes are on the crystal's structure and ground state.", "The magnetic order is undecided, since the lowest states are too close to rank with confidence.", "The gap depends on the order: in r²SCAN and on the same k-points, another state, with opposed spins and no net moment, has a gap that is 0.19 eV wider.", "Without a U, the gap in r²SCAN of a compound with moments on an open d shell can be several times too narrow."]}, "run_times": {"this_property": ["Our DFT code, r²SCAN single point with density of states (20 atoms, 120 k-points, 880-point k-mesh for the density of states, spin-polarised): 2.0 min on 16 vCPUs (AMD EPYC)."]}}